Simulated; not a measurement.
{"formula": "KCd4P3", "space_group": "R-3m", "property": "electronic permittivity and Born charges", "method": {"name": "HSE06 perturbation theory, with the ions held, on the structure from r²SCAN", "program": "dft", "known_error": "In our tests of HSE06 on 19 crystals without moments, the electronic permittivity was typically 2% from the measured one, and at worst 35% too low."}, "notes": ["The structure's stability wasn't tested in HSE06."], "caution": "Some of these results are doubtful; see the notes after them.", "structure": {"cell": {"a": 4.366, "c": 35.675}, "sites": [["K", "3a", 0, 0, 0], ["Cd", "6c", 0, 0, 0.1982], ["Cd", "6c", 0, 0, 0.409], ["P", "3b", 0, 0, 0.5], ["P", "6c", 0, 0, 0.2706]], "relaxed_in": "r²SCAN", "starting_structure": "a measured one from the Crystallography Open Database"}, "values": {"electronic_permittivity": null, "refractive_index": null, "principal_refractive_indices": null, "birefringence": null, "reflectance_below_the_gap": null, "electronic_polarisability_Å3_per_formula_unit": null, "electronic_permittivity_tensor": null, "born_charges_e": null}, "ground_state": {"method": "r²SCAN", "program": "dft", "energy_above_hull_meV_per_atom": 0, "magnetic_order": "none"}, "notes_on_the_results": {"notes": ["The field's first k-mesh was too coarse, so HSE06's response is from a finer one.", "The numbers that follow are only as calculated, and are too unsure to count as results. The response to a field didn't converge with the k-points of our usual mesh, nor with those of a finer one.", "Electronic permittivity ε∞, with the ions held: 10.41 in the plane of a and b and 6.83 along c, with a mean of 9.22. Well below the gap and above the vibrations, the mean gives a refractive index of 3.036, and the birefringence is 0.612, with the lower index for a field along c.", "Born charges in e, as means over directions: K +1.48 (principal values +0.99, +0.99 and +2.45), Cd1 +2.28 (principal values +1.35, +2.74 and +2.74), Cd2 +1.80 (principal values +0.93, +2.23 and +2.23), P1 −4.06 (principal values −5.04, −5.04 and −2.09), P2 −2.78 (principal values −2.94, −2.94 and −2.46).", "Where the gap without exact exchange is narrow or closed, as it is here, HSE06's electronic permittivity can be far off.", "The remaining notes are on the crystal's structure and ground state.", "In r²SCAN, a gap as narrow as this crystal's is often half the real one, or less."]}, "run_times": {"this_property": ["HSE06 single point (8 atoms, 49 k-points): 10 s on 16 vCPUs (AMD EPYC).", "HSE06 DFPT permittivity and Born charges with their ground state (8 atoms, 49 k-points): 17 min on 16 vCPUs (AMD EPYC).", "HSE06 DFPT permittivity and Born charges with their ground state (8 atoms, 169 k-points): 33 min on 32 vCPUs (AMD EPYC).", "Together these used 22 vCPU-hours."]}}